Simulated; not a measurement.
{"formula": "Ca2Sb", "space_group": "P4/nmm", "property": "relaxed structure and formation energy", "method": {"name": "r²SCAN+rVV10", "program": "dft", "known_error": "On compounds with a large volume per atom in our tests, it missed measured formation enthalpies by 0.06 eV per atom and volumes by 1.7% on average. Its competing phases and elements may have used any of our builds. Put on one zero, their energies agreed within 0.13 meV per atom in nine of ten, but about one magnetic run in fifty ended in another state."}, "notes": ["A learned potential took the relaxation's first steps, and DFT finished it. No distortion of lower symmetry was looked for, except any that an order of spins or orbitals brings, so the crystal may be unstable against one.", "The values with spin–orbit coupling rest on a further run, with no atom moved and the spins started along c. All the others leave it out.", "The hull is built from a list of measured and predicted phases of these elements, in the same method. Most of those were relaxed by a learned potential and then loosely by DFT, which in a few left the potential's cell as it was.", "The states at the Fermi level are averaged over about 0.1 eV.", "A label such as Ca1 counts that element's sites, in the structure's order.", "The formation energy is relative to fcc Ca and rhombohedral Sb."], "caution": "Some of these results are doubtful; see the notes after them.", "values": {"formation_energy_eV_per_atom": -1.009, "energy_above_hull_meV_per_atom": 57, "cohesive_energy_eV_per_atom": 3.42, "band_gap_eV": 0.0, "states_at_fermi_level_per_eV_per_atom": 0.12, "unenhanced_sommerfeld_coefficient_mJ_per_K2_per_mol_of_atoms": 0.29, "density_g_per_cm3": 3.63, "volume_Å3_per_atom": 30.8, "magnetic_order": "ferromagnetic", "kind_of_order_is_decided_in_this_method": false, "net_moment_μB_per_formula_unit": 0.99, "formation_energy_with_spin_orbit_eV_per_atom": -1.008, "band_gap_with_spin_orbit_eV": 0.0, "states_at_fermi_level_with_spin_orbit_per_eV_per_atom": 0.12, "dimensions_of_bonding": 3, "is_polar": false, "nearest_neighbours_Å": {"Ca–Sb": 3.18}, "neighbours": {"Ca1": "4 Sb at 3.27 Å and 8 Ca (4 at 3.31 and 4 at 3.80 Å)", "Ca2": "5 Sb (1 at 3.18 and 4 at 3.38 Å) and 4 Ca at 3.80 Å", "Sb": "9 Ca (1 at 3.18, 4 at 3.27 and 4 at 3.38 Å)"}, "lowest_mixture_of_other_formulas": [{"formula": "Ca5Sb3", "space_group": "Pnma", "share_of_atoms": 0.889, "formation_energy_eV_per_atom": -1.196, "structure_is_from": "the Materials Project"}, {"formula": "Ca", "share_of_atoms": 0.111}], "energy_above_that_mixture_meV_per_atom": 54}, "measured": ["Measured on Ca2Sb (I4mm): density 3.65 g/cm³ (single crystal).", "Measured on Ca2Sb (I4mm): volume 30.04 Å³/atom (diffraction)."], "structure": {"origin_choice": 2, "cell": {"a": 4.676, "c": 8.452}, "sites": [["Ca", "2a", 0.75, 0.25, 0], ["Ca", "2c", 0.25, 0.25, 0.354], ["Sb", "2c", 0.25, 0.25, 0.7303]], "relaxed_in": "r²SCAN+rVV10", "before_relaxation": {"source": "a calculated one from the Alexandria database", "space_group": "P4/nmm", "origin_choice": 2, "cell": {"a": 4.722, "c": 8.495}, "sites": [["Ca", "2a", 0.75, 0.25, 0], ["Ca", "2c", 0.25, 0.25, 0.3546], ["Sb", "2c", 0.25, 0.25, 0.7314]]}}, "notes_on_the_results": {"notes": ["The crystal lies 57 meV per atom above another structure of this formula, one from the Materials Project in space group I4/mmm. That structure has a formation energy of −1.066 eV per atom and 31.2 Å³ per atom, and is listed with 6 atoms in its primitive cell. On its own mesh of k-points, that structure's gap is 0.2 eV in r²SCAN+rVV10 (a full calculation, which looks between those k-points, may find it up to 1 eV narrower, or closed). The Materials Project or the COD lists a sample in that space group.", "The magnetic order is undecided, since the lowest states are too close to rank with confidence. DFT often gives a metal weak moments that the real one lacks, so this one's may not be real.", "Its electrons could fill whole bands, but these overlap the next by at least 0.74 eV."]}, "run_times": {"relaxation_and_ground_state": ["The learned potential PET-MAD, first guess at the structure, which DFT may not use (6 atoms): 12 s on 4 vCPUs (Intel Xeon).", "r²SCAN+rVV10 single point, 7 runs (6 atoms): from 10 s (192 k-points, light settings) to 34 s (486 k-points, spin-polarised) on 4 vCPUs (Intel Xeon), summing to 2.4 min.", "r²SCAN+rVV10 single point, 9 runs (spin-polarised): from 4 s (12 atoms, 128 k-points, light settings) to 37 s (24 atoms, 64 k-points, light settings) on 16 vCPUs, summing to 2.0 min.", "r²SCAN+rVV10 relaxation, 2 runs (spin-polarised): 9 s (12 atoms, 256 k-points, 4 steps) and 14 s (6 atoms, 192 k-points, 5 steps) on 16 vCPUs.", "r²SCAN+rVV10 single point with band energies, 3 runs (6 atoms, 512 k-points, spin-polarised): from 13 s (bands at 14 k-points) to 22 s (bands at 126 k-points) on 16 vCPUs (Intel Xeon), summing to 49 s.", "r²SCAN+rVV10 single point with density of states (6 atoms, 108 k-points, 864-point k-mesh for the density of states, spin-polarised): 12 s on 16 vCPUs (Intel Xeon).", "r²SCAN+rVV10+SOC single point with density of states (6 atoms, 108 k-points, 864-point k-mesh for the density of states): 19 s on 16 vCPUs (Intel Xeon).", "Together these used 70 vCPU-minutes."]}}